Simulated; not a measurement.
{"formula": "ZnGa2O4", "space_group": "Fd-3m", "property": "barrier to an ion's migration", "of": {"ion": "Zn", "charge": 2, "mechanism": "interstitial", "path": "the easiest"}, "method": {"name": "HSE06 in a supercell, on paths from nudged elastic bands in the learned potential PET-MAD", "program": "The DFT code, with UPET 0.3.1 and ASE 3.30 for the paths", "known_error": "In our tests on 21 barriers of charged defects in insulators, nearly all of them vacancies, HSE06 missed the measured one by 0.16 eV on average and was too low in 17, where r²SCAN missed by 0.13 eV."}, "notes": ["The barrier is the least energy, above the lowest form of one isolated interstitial, at which the hops that were found join into an endless path. The energy to make the interstitial, its binding to other defects, and zero-point motion are left out.", "The supercell has 56 atoms and repeats every 8.3 Å, with the crystal's lattice held. The interstitial is made by adding Zn²⁺, against a uniform background charge, so no polaron goes with it. The lattice is r²SCAN's, and HSE06's own could give another barrier. The potential has no notion of charge, so its own energies may be those of another charge.", "The potential's own values, the hops' lengths and the size corrections come from structures that the learned potential PET-MAD relaxed and DFT didn't. The potential was trained on r²SCAN, and has no notion of charge.", "Each energy has its own size correction, for the strain between the defect and its periodic copies, which the potential finds in a cell of 224 atoms.", "HSE06 samples the supercell's whole zone with one special k-point.", "Fixed settings of the search for hops, unless a run says otherwise: BFGS relaxes the defect's forms to 0.015 eV/Å or for 150 steps, whichever comes first. A band starts with 5 to 9 images between its ends, and has springs of 1 eV/Å² and the improved tangent. FIRE moves it to 0.3 eV/Å or for 25 steps, and then, with its top image climbing and looser limits for the others, to 0.04 eV/Å or for 80 steps. A band that passes a resting place is split there. A top image that hasn't settled is then moved on its own, by BFGS. A hop is given up if its ends relax to other places, if over 0.12 eV/Å is left on its top image, or if an atom jumps over 2.2 Å between images. In a larger cell BFGS relaxes each form and saddle to 0.01 eV/Å or for 110 steps, with a saddle kept from moving along its band. Any band still running 120 minutes into the search is stopped, and so is any relaxation at 180 minutes.", "Fixed settings of DFT's correction of a hop: it takes up to 10 quasi-Newton steps, which start from the potential's force constants and move no atom over 0.2 Å. They end once the next is predicted to change the energy by under 0.02 eV, or 0.06 after the last that is allowed, and that change is added. A saddle whose first forces reach 0.15 eV/Å (rms) is also tested by a step off it, if any step is left. HSE06 takes its own such steps after the semilocal functional's, from that one's geometry and force constants wherever it has settled the cell.", "The remaining notes are on the crystal's structure and ground state.", "The gap in r²SCAN is typically 20 to 30% too narrow, by our tests."], "caution": "Some of these results are doubtful; see the notes after them.", "values": {"barrier_eV": 0.3, "path_crosses_the_crystal": "in all three directions", "hops_calculated_in_DFT": [{"between": "two like forms of the interstitial", "atoms_move_by_Å": [1.38, 1.37, 0.89], "saddle_above_the_lowest_form_eV": 0.3}], "neighbours_of_the_ion_that_moves_farthest": {"at_the_limiting_saddle": "3 O at 1.80 to 1.96 Å and 1 Zn at 2.38 Å", "nearest_other_atom_there": "O at 2.70 Å", "nearest_O_there_had_they_not_moved": "1.66 to 2.01 Å"}, "size_correction_in_the_barrier_eV": 0.0, "by_the_learned_potential_alone": {"barrier_eV": 0.37, "energies_along_the_limiting_hop_without_size_correction_eV": [0.0, 0.09, 0.28, 0.36, 0.3, 0.12, 0.01], "limiting_hop_bows_by_Å": 0.0}}, "structure": {"origin_choice": 2, "cell": {"a": 8.328}, "sites": [["Zn", "8a", 0.125, 0.125, 0.125], ["Ga", "16d", 0.5, 0.5, 0.5], ["O", "32e", 0.2616, 0.2616, 0.2616]], "relaxed_in": "r²SCAN", "starting_structure": "a calculated one from the Materials Project"}, "ground_state": {"method": "r²SCAN", "program": "dft", "energy_above_hull_meV_per_atom": 0, "magnetic_order": "none"}, "notes_on_the_results": {"notes": ["As the potential relaxes it, without DFT, the interstitial is a pair of Zn atoms 2.42 Å apart, in place of one on a site of Zn.", "For comparison, r²SCAN by the DFT code puts the limiting saddle 0.30 eV above the same form of the interstitial, with the same correction for the cell's size, where HSE06 has 0.30.", "On the interstitial and the saddle as r²SCAN had relaxed them, HSE06 found forces of 0.09 and 0.09 eV/Å (rms), so small that the gain from relaxing was only estimated.", "In the supercell the potential has 0.36 eV for the saddle that limits its own easiest path, and on the same structures, with no atom moved, a second potential, PET-OMat, has 0.39 eV.", "The search follows a limited number of forms and hops, and can miss a lower path. Of 4 candidate hops, 2 were followed to a saddle, and 1 of those proved to be several hops in a row.", "The remaining notes are on the crystal's structure and ground state.", "Learned potentials relaxed some other structures of this formula and put them higher, and DFT didn't calculate them, so one may still be lower."]}, "run_times": {"this_property": ["HSE06 single point, 3 runs: from 7 s (14 atoms, 3×3×3 k-mesh) to 30 s (57 atoms, 1 k-point, charged cell) on 16 vCPUs (AMD EPYC), summing to 61 s.", "r²SCAN single point, 5 runs: from 5 s (14 atoms, 3×3×3 k-mesh) to 6 s (57 atoms, 1 k-point, charged cell) on 4 vCPUs (AMD EPYC), summing to 29 s.", "The learned potential PET-MAD, relaxations and nudged elastic bands for an interstitial's hops (57 atoms, at least 2 paths, minima and saddles relaxed again with 225 atoms): 7.8 min on 16 vCPUs (AMD EPYC).", "The learned potential PET-MAD, finite-difference Hessian to precondition DFT's steps, 2 runs (57 atoms): 33 to 35 s each on 4 vCPUs (Intel Xeon).", "Together these used 2.5 vCPU-hours."]}}